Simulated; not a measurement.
{"material": "Mo2CoB2", "structure_type": "space group Immm", "space_group": "Immm (71)", "method": "Plane-wave PAW DFT, on a perfect, fully ordered crystal. r²SCAN, PBEsol and RPBE each relaxed it at 0 K within its space group, and searched its primitive cell for a lower electronic or magnetic state. Each keeps its own lattice. The main method is r²SCAN, whose lattice and moments any further method takes, with no such search. Spin–orbit coupling is left out unless it's named. Each film or square line is a flawless single crystal at 295 K, with the bulk's bands, and with walls that are assumed to scatter every electron diffusely. Grain boundaries, liners, surface states and confinement are left out, so the narrowest widths only show that model's limit. It's solved in the relaxation-time approximation, in which each state takes the transport time of the nearest patch of the Fermi surface in the bulk's full Boltzmann solution for scattering by phonons. A mean is over 192 evenly spread orientations, as for long grains in series.", "lab_check": "This model passed its lab check on elemental metals' films. With diffuse faces the main method differed from 16 measured rises in resistivity of thin single-crystal films, of 6 elemental metals and nearly all from one laboratory, by 39% on average (12 too low), where our limit for passing is 50%, and gave about half of the one magnet's. It differed from 12 less certain values by a factor of 1.5 on average. An earlier study of this model missed a stricter limit on more films. Lines are unchecked. No compound has a firm check.", "conventional_cell_by_method": {"r²SCAN": {"a_A": 3.1543, "b_A": 4.5376, "c_A": 7.0783}, "PBEsol": {"a_A": 3.1454, "b_A": 4.5181, "c_A": 7.0483}, "RPBE": {"a_A": 3.1827, "b_A": 4.5847, "c_A": 7.1455}}, "primitive_cell_in_r²SCAN": {"vectors_A": [[-1.5772, 2.2688, 3.5391], [1.5772, -2.2688, 3.5391], [1.5772, 2.2688, -3.5391]], "fractional_sites": [["Mo", 0.2993, 0.2993, 0.0], ["Mo", 0.7007, 0.7007, 0.0], ["Co", 0.0, 0.5, 0.5], ["B", 0.2944, 0.0, 0.2944], ["B", 0.7056, 0.0, 0.7056]]}, "largest_difference_from_a_fuller_solution_on_the_Cartesian_axes_at_5_to_20_nm_percent": {"r²SCAN": 0.8, "PBEsol": 0.8, "RPBE": 0.8, "r²SCAN with spin–orbit coupling": 1.0}, "widths_nm": [2, 3, 4, 5, 7, 10, 15, 20, 30, 50], "mean_resistivity_uohm_cm": {"r²SCAN": {"bulk": 21.1, "film": [46.8, 38.7, 34.5, 31.8, 28.7, 26.3, 24.4, 23.5, 22.6, 22.0], "line": [75.2, 57.2, 48.1, 42.5, 36.2, 31.4, 27.7, 26.0, 24.2, 22.9]}, "PBEsol": {"bulk": 19.6, "film": [45.2, 37.2, 33.0, 30.4, 27.2, 24.8, 23.0, 22.1, 21.2, 20.5], "line": [73.8, 55.8, 46.7, 41.1, 34.8, 30.0, 26.3, 24.5, 22.8, 21.4]}, "RPBE": {"bulk": 22.2, "film": [49.2, 40.8, 36.3, 33.5, 30.2, 27.7, 25.7, 24.8, 23.9, 23.2], "line": [79.0, 60.1, 50.5, 44.7, 38.0, 33.0, 29.2, 27.3, 25.5, 24.1]}, "r²SCAN with spin–orbit coupling": {"bulk": 21.6, "film": [47.7, 39.5, 35.2, 32.5, 29.3, 26.9, 25.0, 24.1, 23.2, 22.5], "line": [76.4, 58.2, 48.9, 43.3, 36.9, 32.0, 28.3, 26.5, 24.8, 23.5]}}, "least_and_most_of_the_orientations_tried_in_r²SCAN_uohm_cm": {"film": {"5 nm": [21.7, 43.6], "10 nm": [18.7, 35.0], "20 nm": [17.2, 30.7]}, "line": {"5 nm": [29.7, 57.5], "10 nm": [22.5, 41.4], "20 nm": [19.0, 33.8]}}, "by_top_face_in_r²SCAN_uohm_cm": {"(001), with the current along [100]": {"film": {"5 nm": 28.2, "10 nm": 24.3, "20 nm": 22.3}, "line": {"5 nm": 40.1, "10 nm": 29.9, "20 nm": 25.0}}, "(001), with the current at right angles to [100]": {"film": {"5 nm": 21.7, "10 nm": 18.7, "20 nm": 17.2}, "line": {"5 nm": 29.7, "10 nm": 22.5, "20 nm": 19.0}}, "(100), with the current along [010]": {"film": {"5 nm": 23.7, "10 nm": 19.6, "20 nm": 17.6}, "line": {"5 nm": 29.8, "10 nm": 22.6, "20 nm": 19.0}}, "(100), with the current at right angles to [010]": {"film": {"5 nm": 40.4, "10 nm": 33.5, "20 nm": 30.0}, "line": {"5 nm": 57.5, "10 nm": 41.4, "20 nm": 33.8}}, "(010), with the current along [100]": {"film": {"5 nm": 32.2, "10 nm": 26.2, "20 nm": 23.2}, "line": {"5 nm": 40.1, "10 nm": 30.0, "20 nm": 25.0}}, "(010), with the current at right angles to [100]": {"film": {"5 nm": 43.6, "10 nm": 35.0, "20 nm": 30.7}, "line": {"5 nm": 57.5, "10 nm": 41.4, "20 nm": 33.8}}, "(110), with the current along [1-11]": {"film": {"5 nm": 35.4, "10 nm": 29.2, "20 nm": 26.1}, "line": {"5 nm": 47.8, "10 nm": 35.1, "20 nm": 28.9}}, "(110), with the current at right angles to [1-11]": {"film": {"5 nm": 31.6, "10 nm": 26.1, "20 nm": 23.4}, "line": {"5 nm": 42.4, "10 nm": 31.3, "20 nm": 25.9}}, "(101), with the current along [11-1]": {"film": {"5 nm": 35.3, "10 nm": 29.1, "20 nm": 26.0}, "line": {"5 nm": 47.7, "10 nm": 35.1, "20 nm": 28.9}}, "(101), with the current at right angles to [11-1]": {"film": {"5 nm": 27.6, "10 nm": 22.8, "20 nm": 20.4}, "line": {"5 nm": 37.2, "10 nm": 27.3, "20 nm": 22.6}}, "(011), with the current along [100]": {"film": {"5 nm": 31.4, "10 nm": 25.8, "20 nm": 23.0}, "line": {"5 nm": 40.4, "10 nm": 30.2, "20 nm": 25.1}}, "(011), with the current at right angles to [100]": {"film": {"5 nm": 36.1, "10 nm": 29.9, "20 nm": 26.6}, "line": {"5 nm": 48.0, "10 nm": 35.5, "20 nm": 29.3}}, "(111), with the current along [1-10]": {"film": {"5 nm": 25.6, "10 nm": 21.4, "20 nm": 19.2}, "line": {"5 nm": 32.6, "10 nm": 24.8, "20 nm": 20.9}}, "(111), with the current at right angles to [1-10]": {"film": {"5 nm": 39.4, "10 nm": 32.6, "20 nm": 29.1}, "line": {"5 nm": 54.6, "10 nm": 39.7, "20 nm": 32.5}}}, "mean_resistivity_of_a_10_nm_line": {"range_across_methods_as_percent_of_their_mean": 9.6, "over_copper's_in_the_same_functional": {"r²SCAN": 3.87, "PBEsol": 3.74, "RPBE": 3.81, "r²SCAN with spin–orbit coupling": 3.95}}, "mean_resistivity_of_a_5_nm_line": {"range_across_methods_as_percent_of_their_mean": 8.3, "over_copper's_in_the_same_functional": {"r²SCAN": 2.93, "PBEsol": 2.87, "RPBE": 2.9, "r²SCAN with spin–orbit coupling": 2.99}}, "run_times": ["r²SCAN relaxation of the crystal, with a search for lower electronic states, in the DFT code (5 atoms): 712 s on 32 vCPUs (Intel Xeon).", "PBEsol relaxation of the crystal, with a search for lower electronic states, in the DFT code (5 atoms): 367 s on 32 vCPUs (Intel Xeon).", "RPBE relaxation of the crystal, with a search for lower electronic states, in the DFT code (5 atoms): 244 s on 32 vCPUs (AMD EPYC).", "r²SCAN phonons and phonon-limited resistivity, in the DFT code (5 atoms): 336 s on one H100.", "PBEsol phonons and phonon-limited resistivity, in the DFT code (5 atoms): 123 s on one H100.", "RPBE phonons and phonon-limited resistivity, in the DFT code (5 atoms): 131 s on one H100.", "r²SCAN with spin–orbit coupling phonons and phonon-limited resistivity, in the DFT code (5 atoms): 2,353 s on one H100."]}